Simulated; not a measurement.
{"material": "amorphous Si₉₅Sr₅ oxynitride with 93% N", "nominal_atomic_percent": {"N": 53.1, "O": 4.0, "Si": 40.75, "Sr": 2.14}, "how_its_cells_were_made": "The learned potential PET-MAD-S 1.6 cooled 6 melts of about 98 atoms (starting temperature 3500 to 4300 K) at 78 to 95 K/ps, with its pressure corrected to DFT's, to 45% of their starting temperature, and then to 300 K in a few ps. VASP, in r²SCAN+rVV10 without spin, then relaxed each glass's atoms and volume at 0 K. Springs kept the hot anions from pairing. So fast a quench leaves more disorder than a real glass has, and the composition may really crystallise or unmix.", "cell": "Number 2 of 6. One cell's values scatter about the glass's.", "atoms_in_the_cell": {"N": 52, "O": 4, "Si": 40, "Sr": 2}, "structure": {"method": "A learned potential's quench, last relaxed in r²SCAN+rVV10 by our DFT code.", "cubic_cell_side_angstrom": 10.303, "positions_angstrom": {"N": [[0.01, 8.01, 7.27], [1.88, 4.6, 3.18], [0.81, 3.02, 1.63], [0.67, 5.75, 1.17], [4.1, 9.5, 9.95], [6.63, 2.94, 2.31], [6.85, 3.88, 4.82], [7.65, 0.76, 6.52], [4.14, 6.8, 0.46], [7.19, 6.17, 1.39], [0.77, 8.28, 1.37], [9.06, 5.33, 6.04], [7.72, 1.0, 1.04], [7.5, 8.38, 7.59], [9.07, 9.26, 4.95], [6.53, 9.03, 4.93], [3.64, 4.04, 5.56], [1.2, 3.64, 6.76], [8.08, 8.81, 2.43], [7.81, 6.57, 4.33], [3.91, 9.23, 4.68], [5.09, 10.17, 7.31], [9.3, 4.03, 3.62], [1.68, 6.72, 9.13], [5.57, 2.57, 6.92], [7.05, 1.67, 9.15], [4.89, 8.68, 2.42], [5.02, 7.59, 8.06], [2.12, 6.33, 6.3], [8.12, 3.88, 0.24], [10.18, 0.51, 1.93], [9.23, 9.86, 9.11], [2.92, 4.34, 0.27], [8.6, 3.2, 7.63], [6.61, 5.89, 8.89], [0.23, 6.84, 4.14], [1.6, 2.4, 4.25], [2.79, 1.1, 6.4], [8.38, 1.36, 3.82], [4.29, 1.8, 1.1], [5.82, 5.46, 6.34], [5.68, 3.83, 0.09], [2.69, 8.89, 7.5], [3.71, 1.89, 8.98], [1.79, 0.61, 0.34], [10.09, 4.83, 8.84], [9.82, 1.97, 9.73], [9.04, 7.29, 9.85], [3.71, 5.12, 8.18], [1.54, 8.74, 5.19], [6.55, 8.41, 0.03], [2.63, 7.12, 3.22]], "O": [[4.23, 3.24, 3.27], [0.01, 1.2, 6.01], [2.46, 9.94, 2.63], [5.39, 0.88, 3.56]], "Si": [[0.45, 1.65, 0.79], [4.91, 8.31, 0.67], [1.2, 9.81, 1.59], [6.98, 2.58, 0.54], [5.16, 2.11, 2.53], [2.64, 4.75, 6.81], [3.31, 8.69, 3.16], [7.83, 7.67, 0.97], [7.23, 2.13, 7.53], [3.49, 0.74, 0.03], [5.36, 9.6, 3.87], [10.27, 8.34, 5.57], [5.21, 5.9, 7.87], [1.67, 7.47, 7.61], [9.32, 5.64, 4.36], [1.7, 4.42, 1.42], [1.88, 7.05, 4.76], [8.54, 0.29, 2.33], [3.15, 5.9, 9.75], [9.13, 3.48, 9.31], [6.57, 7.61, 8.82], [6.67, 9.62, 6.63], [1.07, 7.01, 2.28], [4.21, 9.02, 8.28], [7.34, 5.43, 5.59], [6.91, 5.1, 0.08], [7.85, 8.3, 4.08], [8.86, 0.66, 5.32], [4.17, 3.14, 10.2], [8.4, 0.8, 9.76], [7.77, 3.02, 3.6], [2.84, 9.66, 5.91], [1.41, 2.1, 5.89], [2.88, 3.56, 4.09], [0.55, 3.37, 3.26], [0.13, 6.22, 9.86], [9.85, 4.31, 7.18], [5.4, 3.85, 5.82], [9.03, 8.39, 8.45], [4.33, 1.46, 7.41]], "Sr": [[0.94, 0.45, 8.31], [5.14, 5.65, 2.58]]}}, "density": {"method": "The volume that VASP's r²SCAN+rVV10 gave after the learned potential's quench.", "known_error": "It was 4% from the measured density (root mean square) in 45 oxide glasses and dense films.", "g_per_cm3": 3.18}, "thermal_conductivity": {"method": "Calculated by the harmonic theory of Allen and Feldman, in r²SCAN+rVV10 without spin, by our plane-wave PAW DFT code. That relaxed the cell's atoms again at its volume, to 0.003 eV/Å, and found its force constants by perturbation theory, at 500 eV and Γ. They were interpolated to 4×4×4 wavevectors, with the long-ranged forces of the Born charges. A mode's diffusivity sums its couplings to the others by the heat flux, and we gave that sum's delta function a Gaussian's standard deviation of 1.9 meV, which is four spacings of the lower half of the modes. The modes have Bose–Einstein statistics, and the structure is frozen at every temperature. Anharmonicity, the long free paths of sound waves, any electrons' heat and a film's interfaces are left out.", "known_error": "It usually reads low, and it failed its check on films. For about 55 bulk oxide glasses at room temperature, it gave a median 0.8 of the measured value, and 0.65 to 1.1 for eight in ten. About a quarter of those were measured as diffusivities, which we multiplied by our own heat capacities. For 19 oxide and nitride films the median was 0.8 too, but that range was 0.5 to 1.6, and it predicted the changes between one laboratory's films no better than assuming none. In–Zn and In–Ga–Zn oxides read 0.45 to 0.75, and no oxide of Hf or Zr could be checked. Other temperatures are nearly unchecked, and the cold values can be much lower still, as Si₃N₄'s was at 100 K.", "cautions": ["Some of these results are doubtful; see the notes after them."], "at_300_k_w_per_m_k": 1.36, "along_x_y_and_z_at_300_k_w_per_m_k": [1.39, 1.42, 1.27], "by_temperature_w_per_m_k": {"100 K": 0.465, "150 K": 0.78, "200 K": 1.03, "250 K": 1.22, "300 K": 1.36, "400 K": 1.55, "500 K": 1.67, "600 K": 1.74}, "notes_on_the_results": {"cautions": ["In this cell, halving or doubling the Gaussian changes the value at 100 K by 11%."]}}, "dielectric_response": {"method": "Perturbation theory in r²SCAN+rVV10 by our DFT code, on a shifted 2×2×2 mesh, with the ions' part from the harmonic modes at Γ. One soft mode can dominate that part in a cell.", "known_error": "These weren't themselves checked against measurements. In 356 oxide cells both constants were a median 2% above those of a method in VASP, whose static constant erred by about 25% against measured oxides. That one was 1.6 to 1.8 times too high for five of nine films with much La or Zr, and only 0.4 to 0.6 of the four highest measured constants, those of Nb₂O₅, SrTa₂O₆, LaLuO₃ and a bismuth borate.", "electronic_dielectric_constant": 4.08, "static_dielectric_constant": 9.13, "mean_born_charges_e": {"N": -2.47, "O": -2.11, "Si": 3.3, "Sr": 2.54}}, "run_times": ["r²SCAN+rVV10 relaxation, perturbation theory with a field and Allen–Feldman sums in our DFT code (98 atoms): 372 s on 16 vCPUs (AMD EPYC)."]}